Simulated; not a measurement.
{"formula": "LuAgOTe", "space_group": "P4/nmm", "property": "orbital make-up of the electronic states", "method": {"name": "r²SCAN, with Löwdin's projections of the states", "program": "our DFT code", "known_error": "In our tests on 61 crystals, our DFT code and VASP agreed within 0.05 eV on a centre and 1 point on a share nine times in ten, but another choice of orbitals often changes a share by 10 to 60% of itself, and typically moves a centre by 0.1 eV, or by 0.3 for an early metal's d and 0.7 for a metal's p."}, "notes": ["Our DFT code projects the states on free atoms' orbitals, made orthogonal by Löwdin's method, and our own script averages over energy, so counts and shares are approximate.", "A shell's centre is the mean energy of the middle 80% of its filled states, over all its element's atoms, and its marks are the means around their 10% and 90% points. Its count includes its share of the bonds, so a formally empty shell has one too.", "What a shell has below the lowest energy that is counted, as in the 2s bands of N, O and F, is left out, so its count can be short.", "Energies are from the valence-band top, and states are counted down to −12 eV, or −17 for Te 5s. A shell may have gaps between its marks, so its centre is a mean and needn't be a level. Weight in a distant band can pull a mark far out, and the centre too.", "The shares of the highest filled and the lowest empty state are means over any states that are degenerate with them. Those within 0.3 eV can differ, since a flatter band nearby can outweigh that state.", "The d shell of Lu is wide enough to take in part of the neighbours' states, so its weight in the filled states can be too high.", "r²SCAN puts Lu's filled 4f levels too high, so their centre is too shallow.", "These states are calculated without spin–orbit coupling, which would split Lu 4f and Te 5p.", "The remaining notes are on the crystal's structure and ground state.", "r²SCAN puts Cu's and Ag's filled d levels too high, so such a compound's gap is typically 0.6 to 1.1 eV too narrow, and can close.", "With spin–orbit coupling a gap in r²SCAN is usually too narrow, so it needn't be nearer the real one than the gap without."], "caution": "Some of these results are doubtful; see the notes after them.", "structure": {"origin_choice": 2, "cell": {"a": 3.974, "c": 10}, "sites": [["Ag", "2a", 0.75, 0.25, 0], ["Lu", "2c", 0.25, 0.25, 0.398], ["O", "2b", 0.75, 0.25, 0.5], ["Te", "2c", 0.25, 0.25, 0.7861]], "relaxed_in": "r²SCAN", "starting_structure": "a calculated one from the Alexandria database"}, "values": {"filled_shells": {"Ag 4d": {"electrons_per_atom": 9.9, "centre_eV": -4.66, "lower_mark_eV": -5.8, "upper_mark_eV": -3.1}, "Lu 5d": {"electrons_per_atom": 1.4, "centre_eV": -4.62, "lower_mark_eV": -8.5, "upper_mark_eV": -1.5}, "Lu 4f": {"electrons_per_atom": 14.0, "centre_eV": -4.83, "lower_mark_eV": -5.2, "upper_mark_eV": -4.5}, "O 2p": {"electrons_per_atom": 4.9, "centre_eV": -4.62, "lower_mark_eV": -6.0, "upper_mark_eV": -3.0}, "Te 5s": {"electrons_per_atom": 1.8, "centre_eV": -11.36, "lower_mark_eV": -11.8, "upper_mark_eV": -7.9}, "Te 5p": {"electrons_per_atom": 4.7, "centre_eV": -2.66, "lower_mark_eV": -5.5, "upper_mark_eV": -0.6}}, "shares_within_0.3_eV_of_the_valence_band_top_percent": {"Te 5p": 79, "Lu 5d": 9, "Ag 4d": 8, "O 2p": 3, "the rest": 2}, "shares_within_0.3_eV_of_the_conduction_band_bottom_percent": {"Te 5p": 15, "Te 5s": 11, "Lu 5d": 9, "O 2p": 2, "Ag 4d": 2, "the rest": 61}, "shares_of_the_highest_filled_state_percent": {"Te 5p": 80, "Lu 5d": 8, "Ag 4d": 7, "O 2p": 5, "the rest": 1}, "shares_of_the_lowest_empty_state_percent": {"Te 5s": 25, "Te 5p": 16, "Lu 5d": 3, "Ag 4d": 2, "the rest": 54}}, "ground_state": {"method": "r²SCAN", "program": "our DFT code", "energy_above_hull_meV_per_atom": 64, "magnetic_order": "none"}, "notes_on_the_results": {"notes": ["The rest of the states lies in shells that aren't named, such as most elements' outer s, or in no orbital, as between the atoms. At the conduction-band bottom it is so large that the named shells are a poor description. Most metals' empty p shells aren't projected on, so their neighbours' counts and shares take in part of that weight."]}, "run_times": {"this_property": ["Our DFT code, r²SCAN single point with density of states (8 atoms, 147 k-points, 1,176-point k-mesh for the density of states): 6 s on 16 vCPUs (AMD EPYC)."]}}